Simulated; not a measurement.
{"formula": "CdSe0.886S0.114", "space_group": "F-43m", "property": "random alloy", "of": {"alloy": "CdSe1-xSx", "x": 0.114}, "method": {"name": "r²SCAN+rVV10 on a special quasirandom cell of 70 atoms, at 0 K and without the entropy of mixing; the gap is HSE06's without spin–orbit coupling, self-consistent on one k-point, plus what a dense mesh adds in the end members, and with degenerate band edges averaged", "program": "The DFT code, and icet 4.0 for the arrangement", "known_error": "In our tests on 14 alloys of tetrahedral semiconductors, the gap (with spin–orbit coupling, where that was calculated) was on average 0.2 eV narrower than the measured one (mostly at low temperature); and six alloys' interaction parameters lay on average 0.03 eV from those fitted to phase diagrams, usually above."}, "notes": ["The cell holds only 4 S atoms, so it is a rough stand-in for a random alloy, above all for the bowing.", "The distances are means over each shared site's 4 nearest atoms.", "The formation energy is relative to hcp Cd, trigonal Se and orthorhombic S₈.", "Our list of phases has no other structure of this formula, so none was compared."], "structure": {"cell": {"a": 6.072}, "sites": [["Cd", "4a", 0, 0, 0], [{"Se": 0.886, "S": 0.114}, "4c", 0.25, 0.25, 0.25]], "relaxed_in": "r²SCAN+rVV10", "starting_structure": "one between the relaxed CdSe and CdS, both begun in the structure of CdSe, which is a calculated one from the Materials Project"}, "values": {"band_gap_eV": 1.57, "band_gap_with_spin_orbit_eV": 1.46, "gap_type": "direct", "valence_top_at": "Γ", "conduction_bottom_at": "Γ", "bowing_at_this_x_eV": 0.19, "end_members_gaps_in_this_structure_eV": {"CdSe": 1.52, "CdS": 2.14}, "mixing_energy_meV_per_atom": 1.5, "interaction_parameter_eV_per_shared_site": 0.029, "formation_energy_eV_per_atom": -0.731, "density_g_per_cm3": 5.52, "volume_Å3_per_atom": 27.98, "volume_above_vegards_law_percent": 0.0, "mean_nearest_neighbour_distances_Å": {"Cd–Se": 2.64, "Cd–S": 2.55}}, "ground_state": {"method": "r²SCAN+rVV10", "program": "dft", "energy_above_hull_meV_per_atom": 1}, "notes_on_the_results": {"notes": ["The gap with spin–orbit coupling is HSE06's, less the 0.11 eV that the coupling takes from r²SCAN+rVV10's gap in this cell.", "The structure is the supercell's average, in CdSe's symmetry, and the atoms lie up to 0.13 Å from its sites. A learned potential took the relaxation's first steps, and DFT finished it."]}, "run_times": {"this_property": ["r²SCAN+rVV10 single point, 6 runs (2 atoms): from 4 s (9×9×9 k-mesh) to 6 s (280 k-points) on 4 vCPUs, summing to 30 s.", "r²SCAN+rVV10 relaxation, 2 runs (2 atoms, 4 steps): 5 s (7×7×7 k-mesh) and 5 s (6×6×6 k-mesh) on 4 vCPUs.", "r²SCAN+rVV10 relaxation (70 atoms, 2×2×2 k-mesh, 3 steps): 94 s on 16 vCPUs (AMD EPYC).", "r²SCAN+rVV10 single point with band energies, 6 runs (2 atoms): from 4 s to 5 s (both of those: 6×6×6 k-mesh, bands at 45 k-points) on 4 vCPUs, summing to 25 s.", "r²SCAN+rVV10 single point with band energies (70 atoms, 1 k-point, bands at 1 k-point): 20 s on 16 vCPUs (AMD EPYC).", "The learned potential PET-MAD, first guess at the structure, which DFT may not use (2 atoms): 13 s on 4 vCPUs (AMD EPYC).", "The learned potential PET-MAD, relaxations of the shaken end members, with the choice of their supercell (70 atoms): 46 s on 4 vCPUs (AMD EPYC).", "HSE06 single point with band energies, 4 runs (2 atoms, bands at 2 k-points): from 6 s (35 k-points) to 11 s (7×7×7 k-mesh) on 16 vCPUs (AMD EPYC), summing to 34 s.", "icet and the learned potential PET-MAD, search for a special quasirandom structure, and its relaxation to start DFT from (70 atoms): 27 s on 4 vCPUs (AMD EPYC).", "r²SCAN+rVV10+SOC single point with band energies, 2 runs (2 atoms, 35 k-points, bands at 2 k-points): 6 to 7 s each on 4 vCPUs (AMD EPYC).", "r²SCAN+rVV10+SOC single point with band energies (70 atoms, 1 k-point, bands at 1 k-point): 98 s on 16 vCPUs (AMD EPYC).", "HSE06 single point with unfolded bands (70 atoms, 1 k-point, bands at 1 k-point): 7.8 min on 32 vCPUs (AMD EPYC).", "Together these used 5.4 vCPU-hours.", "Its runs, timed or not, include those on its pure end members."]}}